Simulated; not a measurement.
{"formula": "LiCuGa2Se4", "space_group": "I-42m", "property": "relaxed structure and formation energy", "method": {"name": "r²SCAN", "program": "dft", "known_error": "On compounds other than oxides and halides in our tests, it missed measured formation enthalpies by 0.06 eV per atom and volumes by 1.6% on average. Its competing phases and elements may have used any of our builds. Put on one zero, their energies agreed within 0.13 meV per atom in nine of ten, but about one magnetic run in fifty ended in another state."}, "notes": ["A learned potential took the relaxation's first steps, and DFT finished it. No distortion of lower symmetry was looked for, except any that an order of spins or orbitals brings, so the crystal may be unstable against one.", "The hull is built from a list of measured and predicted phases of these elements, in the same method. Most of those were relaxed by a learned potential and then loosely by DFT, which in a few left the potential's cell as it was.", "In our tests the cohesive energies of 22 transition metals missed by 0.4 eV per atom on average, and a compound carries its elements' errors in proportion.", "The formation energy is relative to bcc Li, fcc Cu, α-Ga and trigonal Se.", "Our list of phases has no other structure of this formula, so none was compared.", "r²SCAN puts Cu's and Ag's filled d levels too high, so such a compound's gap is typically 0.6 to 1.1 eV too narrow, and can close."], "structure": {"cell": {"a": 5.542, "c": 11.623}, "sites": [["Li", "2a", 0, 0, 0], ["Cu", "2b", 0, 0, 0.5], ["Ga", "4d", 0, 0.5, 0.25], ["Se", "8i", 0.2447, 0.2447, 0.3744]], "relaxed_in": "r²SCAN", "before_relaxation": {"source": "a calculated one from the Alexandria database", "space_group": "I-42m", "cell": {"a": 5.617, "c": 11.722}, "sites": [["Li", "2a", 0, 0, 0], ["Cu", "2b", 0, 0, 0.5], ["Ga", "4d", 0, 0.5, 0.25], ["Se", "8i", 0.2445, 0.2445, 0.3753]]}}, "values": {"formation_energy_eV_per_atom": -0.796, "energy_above_hull_meV_per_atom": 20, "cohesive_energy_eV_per_atom": 3.45, "band_gap_eV": 0.89, "gap_is_direct": true, "least_direct_gap_eV": 0.89, "density_g_per_cm3": 4.89, "volume_Å3_per_atom": 22.31, "magnetic_order": "none", "dimensions_of_bonding": 3, "is_polar": false, "nearest_neighbours_Å": {"Cu–Se": 2.41, "Ga–Se": 2.44, "Li–Se": 2.48}, "neighbours": {"Li": "4 Se at 2.48 Å [LiSe₄ tetrahedron]", "Cu": "4 Se at 2.41 Å [CuSe₄ tetrahedron, angles 105 to 112°]", "Ga": "4 Se at 2.44 Å [GaSe₄ tetrahedron]", "Se": "1 Cu at 2.41 Å, 2 Ga at 2.44 Å and 1 Li at 2.48 Å"}, "shortest_distances_of_other_pairs_Å": {"Li–Cu": 3.92, "Ga–Ga": 3.92}, "lowest_mixture_of_other_formulas": [{"formula": "CuGaSe2", "space_group": "I-42d", "share_of_atoms": 0.5, "formation_energy_eV_per_atom": -0.575, "structure_is_from": "the Materials Project"}, {"formula": "LiGaSe2", "space_group": "Pna2_1", "share_of_atoms": 0.5, "formation_energy_eV_per_atom": -1.056, "structure_is_from": "the Materials Project"}], "energy_above_that_mixture_meV_per_atom": 20}, "notes_on_the_results": {"notes": ["Through its 4 Se, Li shares corners with 4 Cu and 8 Ga. Through its 4 Se, Cu shares corners with 4 Li and 8 Ga. Through its 4 Se, Ga shares corners with 4 Li, 4 Cu and 4 Ga (Ga–Se–Ga 107°).", "No moments survive from a start with parallel spins.", "The band gap is direct, at Γ."]}, "run_times": {"relaxation_and_ground_state": ["The learned potential PET-MAD, first guess at the structure, which DFT may not use (8 atoms): 11 s on 4 vCPUs (Intel Xeon).", "r²SCAN single point, 3 runs (8 atoms): from 20 s (200 k-points) to 29 s (256 k-points) on 4 vCPUs (Intel Xeon), summing to 70 s.", "r²SCAN relaxation (8 atoms, 147 k-points, 4 steps): 16 s on 4 vCPUs (Intel Xeon).", "r²SCAN single point with band energies, 2 runs (8 atoms, 147 k-points): 12 s (bands at 3 k-points) and 23 s (bands at 70 k-points) on 4 vCPUs (Intel Xeon).", "Together these used 8.8 vCPU-minutes."]}}